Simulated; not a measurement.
{"formula": "Cd4Te3Se", "space_group": "Pmm2", "property": "point defect", "of": {"defect": "Te on Cd's site", "site": ["Cd", "1a", 0, 0, 0]}, "method": {"name": "r²SCAN+rVV10 supercell at one k-point, searched from several starting structures in PBEsol, corrected for its size, and set against HSE06's band edges", "program": "VASP 6.6.1, with our DFT code for the band edges and the permittivity, and pydefect 0.10.1 for the correction", "known_error": "This sort of defect wasn't checked systematically, but donors' levels deeper than 0.1 eV were 0.4 eV from measured ones on average, and anion vacancies' 0.6 eV; formation energies were 0.5 eV off for Schottky and Frenkel pairs, nearly all in halides, and a like calculation of neutral oxygen vacancies was 0.8 eV off."}, "notes": ["Charges from +4 to −2 were calculated, in a supercell of 48 atoms whose images lie 11.1 Å apart. There, at one mean-value k-point, away from Γ, VASP relaxed 31 defect structures with PBEsol, and then, with r²SCAN+rVV10, the best at each charge that the defect held. A relaxation stops, often at its first step in the second functional, once it is predicted to gain under 4 meV more in the first or 8 meV in the second, and that gain is counted. One that runs out of steps may have up to 50 meV left. The size correction (after Kumagai and Oba) uses a static permittivity of 10.4 to 10.5 by axis. Of three sites it is on the one that is lowest at a charge of +4, by 0.09 and 0.19 eV in PBEsol. Its other charges were started only there, and on another site its levels may differ.", "The remaining notes are on the crystal's structure and ground state.", "Without spin–orbit coupling, a narrow gap in r²SCAN+rVV10 of a compound of Sb, Te, Hg or Tl can be too wide as well as too narrow.", "With spin–orbit coupling a gap in r²SCAN+rVV10 is usually too narrow, so it needn't be nearer the real one than the gap without."], "caution": "Some of these results are doubtful; see the notes after them.", "structure": {"cell": {"a": 4.538, "b": 9.084, "c": 6.394}, "sites": [["Cd", "1a", 0, 0, 0], ["Cd", "1b", 0, 0.5, 0.0353], ["Cd", "2h", 0.5, 0.2618, 0.5], ["Te", "1c", 0.5, 0, 0.2603], ["Te", "2g", 0, 0.2581, 0.7595], ["Se", "1d", 0.5, 0.5, 0.2581]], "relaxed_in": "r²SCAN+rVV10", "starting_structure": "a calculated one from the Materials Project"}, "values": {"host_band_gap_eV": 1.39, "stable_charges": [2, 1, 0, -2], "further_charges_may_be_stable": true, "transition_levels": [{"charges": "+2/+1", "above_valence_band_eV": 0.13, "below_conduction_band_eV": 1.26}, {"charges": "+1/0", "above_valence_band_eV": 0.52, "below_conduction_band_eV": 0.88}, {"charges": "0/-2", "above_valence_band_eV": 1.31, "below_conduction_band_eV": 0.08}], "formation_energy_with_fermi_level_at_valence_band_top_eV": {"+2": 0.76, "+1": 0.89, "0": 1.4, "-1": 2.74, "-2": 4.02}, "formation_energy_with_fermi_level_in_mid_gap_eV": 1.4, "growth_for_these_energies": {"favours_the_defect": "most", "chemical_potentials_from_elements_at_0_K_eV": {"Te": 0.0, "Cd": -1.03}, "in_equilibrium_with": ["the phases into which the crystal would decompose, in its place", "elemental Te", "solid CdTe from the Materials Project"]}, "opposite_growth": {"chemical_potentials_from_elements_at_0_K_eV": {"Te": -1.03, "Cd": 0.0}, "in_equilibrium_with": ["the phases into which the crystal would decompose, in its place", "elemental Cd", "solid CdTe from the Materials Project"], "adds_to_formation_energy_eV": 2.07}, "unpaired_electrons": {"+2": 0, "+1": 1, "0": 0, "-2": 0}, "capture_of_a_carrier": {"charge_before": 1, "captures": "electron", "zero_phonon_line_eV": 0.88, "relaxation_energy_eV": 0.42, "mean_phonon_energy_meV": 14, "huang_rhys_factor": 30.5, "classical_barrier_to_nonradiative_capture_eV": 0.13, "emission_peak_if_radiative_eV": 0.46, "emission_width_at_300_K_eV": 0.35}}, "ground_state": {"method": "r²SCAN+rVV10", "program": "our DFT code", "energy_above_hull_meV_per_atom": 8, "magnetic_order": "none"}, "notes_on_the_results": {"notes": ["Aligned by the mean electrostatic potential, HSE06's valence-band top lies 0.22 eV below r²SCAN+rVV10's, and its conduction-band bottom 0.20 eV above r²SCAN+rVV10's, whose gap is 0.97 eV with the supercell's settings. These values leave out spin–orbit coupling, which narrows the ground state's gap by 0.21 eV. Unless it is said below, a deep level stays put while those edges move, so its depth changes by that edge's shift.", "The level (0/−2) takes more than one electron at once, but there the charge −1 lies 0.03 eV higher, so near that a negative U isn't shown.", "At a charge of +2, it has 4 Te at 2.95 Å, where Cd had 4 Te at 2.81 Å. At a charge of +1, with one unpaired electron and 85% of the atoms' spin on two Te, it has 4 Te at 2.91 to 3.35 Å, where Cd had 4 Te at 2.81 Å, and lies 0.7 Å off the site. At a charge of 0, it has 3 Te at 2.93 Å, where Cd had 4 Te at 2.81 Å (of which 1 Te is now 3.65 Å away), and lies 1.0 Å off the site. At a charge of −2, it has 2 Cd at 2.88 to 2.97 Å and 2 Te at 2.92 to 3.05 Å, where Cd had 4 Te at 2.81 Å (of which 2 Te are now 3.84 Å away), and lies 1.9 Å off the site, and one Te atom has moved 1.6 Å away from the defect's site.", "These energies put the crystal 8 meV per atom above its competing phases of other formulas, which is within the functional's error, so it is taken as level with them, which narrows the chemical potentials' range or fixes them.", "At a charge of +1 the defect can capture an electron from the conduction-band bottom, which frees 0.88 eV. The atoms then move, by 5.8 amu^½ Å in mass-weighted distance, and give 0.42 eV to phonons, so the emission peaks at 0.46 eV. Of that relaxation, 0.06 eV is the correction for the cell's size, mostly for the ions' polarisation beyond it. The motion and its forces are only those within the cell. By the forces that set off that motion, the phonons' mean energy is 14 meV, and so the Huang–Rhys factor is 30. That makes the band 0.18 eV wide at half its height in the cold, and 0.35 eV at 300 K. The two states' parabolas cross 0.13 eV up, which is the classical barrier to capture without light. Any error in HSE06's gap passes into these energies. Stiff modes rule the phonons' mean energy, so the Huang–Rhys factor is a lower bound. In our tests in GaN, this method's emission peaks were 0.15 to 0.9 eV too low.", "That near the valence-band top, and at so high a charge, (+2/+1) may not lie in the gap at all, given the error of the correction for the cell's size. That near the conduction-band bottom, and at so high a charge, (0/−2) may not lie in the gap at all, given the error of the correction for the cell's size.", "The level (+2/+1) lies inside r²SCAN's own valence band, and would leave the gap if it moved with that edge to HSE06's. The level (0/−2) lies inside r²SCAN's own conduction band, and would leave the gap if it moved with that edge to HSE06's. Only the nearest neighbours are listed, so longer bonds may be left out."]}, "run_times": {"this_property": ["Our DFT code, r²SCAN single point, 2 runs (8 atoms): 12 s (36 k-points) and 19 s (140 k-points) on 4 vCPUs.", "Our DFT code, r²SCAN single point with band energies, 3 runs (8 atoms): from 8 s (36 k-points, bands at 4 k-points) to 22 s (36 k-points, bands at 78 k-points) on 4 vCPUs, summing to 50 s.", "Our DFT code, HSE06 single point with band energies (8 atoms, 72 k-points, bands at 1 k-point): 98 s on 16 vCPUs (AMD EPYC).", "Our DFT code, r²SCAN DFPT Γ-point phonons, permittivity and Born charges with their ground state (8 atoms, 96 k-points, 350-point k-mesh for the density and further k-points of its own for the field's response): 18 min on 4 vCPUs (Intel Xeon 6975P-C).", "pydefect, finite-size charge corrections, 30 runs: 1 to 4 s each on 4 vCPUs (AMD EPYC), summing to 78 s.", "Its runs, timed or not, include those on the perfect crystal, and any on an element, but not those behind its hull of competing phases."]}}